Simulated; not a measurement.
{"formula": "Sc6Sb3TeSe2", "space_group": "C2/m", "property": "orbital make-up of the electronic states", "method": {"name": "r²SCAN, with Löwdin's projections of the states", "program": "our DFT code", "known_error": "In our tests on 61 crystals, our DFT code and VASP agreed within 0.05 eV on a centre and 1 point on a share nine times in ten, but another choice of orbitals often changes a share by 10 to 60% of itself, and typically moves a centre by 0.1 eV, or by 0.3 for an early metal's d and 0.7 for a metal's p."}, "notes": ["Our DFT code projects the states on free atoms' orbitals, made orthogonal by Löwdin's method, and our own script averages over energy, so counts and shares are approximate.", "A shell's centre is the mean energy of the middle 80% of its filled states, over all its element's atoms, and its marks are the means around their 10% and 90% points. Its count includes its share of the bonds, so a formally empty shell has one too.", "Energies are from the Fermi level, and states are counted down to −17 eV. A shell may have gaps between its marks, so its centre is a mean and needn't be a level. Weight in a distant band can pull a mark far out, and the centre too.", "Densities of states are of both spins, and are converged to about 5%, except beside narrow peaks and in dips. Those at the Fermi level are averaged over about 0.1 eV, so beside a steep edge they take in its tail.", "The rest of the states lies in shells that aren't named, such as most elements' outer s, or in no orbital, as between the atoms. Most metals' empty p shells aren't projected on, so their neighbours' counts and shares take in part of that weight.", "The d shell of Sc is wide enough to take in part of the neighbours' states, so its weight in the filled states and at the Fermi level can be too high.", "These states are calculated without spin–orbit coupling, which would split Sb 5p, Se 4p and Te 5p."], "structure": {"cell": {"a": 7.051, "b": 12.17, "c": 7.047, "beta": 109.5}, "sites": [["Sc", "4i", 0.2299, 0, 0.7389], ["Sc", "8j", 0.2428, 0.1744, 0.2513], ["Sb", "2a", 0, 0, 0], ["Sb", "4g", 0, 0.3402, 0], ["Te", "2d", 0, 0.5, 0.5], ["Se", "4h", 0, 0.1683, 0.5]], "relaxed_in": "r²SCAN", "starting_structure": "a calculated one from the Alexandria database"}, "values": {"filled_shells": {"Sc 3d": {"electrons_per_atom": 1.9, "centre_eV": -2.89, "lower_mark_eV": -7.3, "upper_mark_eV": -0.3}, "Sb 5s": {"electrons_per_atom": 1.6, "centre_eV": -10.04, "lower_mark_eV": -10.6, "upper_mark_eV": -8.7}, "Sb 5p": {"electrons_per_atom": 4.0, "centre_eV": -3.1, "lower_mark_eV": -5.1, "upper_mark_eV": -1.9}, "Te 5s": {"electrons_per_atom": 1.7, "centre_eV": -12.87, "lower_mark_eV": -12.9, "upper_mark_eV": -11.8}, "Te 5p": {"electrons_per_atom": 4.7, "centre_eV": -4.44, "lower_mark_eV": -5.9, "upper_mark_eV": -2.7}, "Se 4p": {"electrons_per_atom": 4.8, "centre_eV": -5.02, "lower_mark_eV": -6.0, "upper_mark_eV": -3.6}}, "states_at_the_fermi_level_per_eV_per_atom": 0.49, "mean_states_per_eV_per_atom_in_ranges_from_the_fermi_level": {"−1.5 to 0 eV": 0.2, "−0.3 to 0 eV": 0.4, "0 to 0.3 eV": 0.58, "0 to 1.5 eV": 1.35}, "shares_at_the_fermi_level_percent": {"Sc 3d": 86, "Sb 5p": 4, "Se 4p": 2, "Te 5p": 1, "the rest": 6}, "states_at_the_fermi_level_per_eV_per_atom_of_its_element": {"Sc 3d": 0.85, "Sb 5s": 0.004, "Sb 5p": 0.083, "Te 5s": 0.007, "Te 5p": 0.079, "Se 4p": 0.047}}, "ground_state": {"method": "r²SCAN", "program": "our DFT code", "energy_above_hull_meV_per_atom": 46, "magnetic_order": "none"}, "notes_on_the_results": {"notes": ["Within 1.5 eV of the Fermi level the density of states, per eV and atom and averaged over about 0.1 eV, is highest (2.86) at the upper end of that range. Within 1.5 eV of the Fermi level it is lowest (0.093) at −1.20 eV."]}, "run_times": {"this_property": ["Our DFT code, r²SCAN single point with density of states (12 atoms, 6×6×6 k-mesh, 1,210-point k-mesh for the density of states): 63 s on 16 vCPUs (AMD EPYC)."]}}